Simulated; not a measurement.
{"formula": "SrMg2Ga2N4", "space_group": "Cm", "property": "quasiparticle band gap", "method": {"name": "G₀W₀ from r²SCAN, without phonons or spin–orbit coupling, but for the values that name the coupling", "program": "dft", "known_error": "In our tests on 44 semiconductors without heavy atoms, none an oxide, G₀W₀ from r²SCAN missed the measured band gap by 0.15 eV on average, and was more often too wide."}, "notes": ["For the gap with spin–orbit coupling, each band edge is moved as the coupling moves it in r²SCAN.", "Excitons absorb light below this gap: by some tens of meV in a covalent semiconductor, by up to several tenths of an eV in an oxide, and by 1 to 4 eV where molecular ions or separate groups, such as NO₂⁻ or VO₄³⁻, hold them.", "The DFT code gives the quasiparticle levels, and our own scripts extrapolate them in plane waves and k-points and interpolate them onto a denser mesh of k-points.", "Coordinates of k are in the reciprocal axes of the conventional cell."], "caution": "Some of these results are doubtful; see the notes after them.", "values": {"band_gap_eV": 3.33, "gap_type": "direct, or nearly so", "valence_top_at": "Γ", "conduction_bottom_at": "Γ", "least_direct_gap_eV": 3.33, "numerical_error_eV": 0.06, "quasiparticle_weight_at_valence_top": 0.77, "quasiparticle_weight_at_conduction_bottom": 0.81, "gap_between_the_same_states_in_r²SCAN_eV": 2.3, "gap_between_the_same_states_with_bare_exchange_eV": 9.7, "band_gap_with_spin_orbit_eV": 3.33, "least_direct_gap_with_spin_orbit_eV": 3.33}, "structure": {"cell": {"a": 11.745, "b": 3.339, "c": 8.31, "beta": 134.86}, "sites": [["Sr", "2a", 0, 0, 0], ["Mg", "2a", 0.1823, 0, 0.5488], ["Mg", "2a", 0.6424, 0, 0.8178], ["Ga", "2a", 0.3727, 0, 0.1779], ["Ga", "2a", 0.8181, 0, 0.4563], ["N", "2a", 0.2605, 0, 0.8577], ["N", "2a", 0.4048, 0, 0.6373], ["N", "2a", 0.5976, 0, 0.3474], ["N", "2a", 0.785, 0, 0.1925]], "relaxed_in": "r²SCAN", "starting_structure": "a calculated one from the Materials Project"}, "ground_state": {"method": "r²SCAN", "program": "dft", "energy_above_hull_meV_per_atom": 0, "band_gap_eV": 2.31, "magnetic_order": "none"}, "notes_on_the_results": {"notes": ["Other k-points, in another valley or along a flat band, lie so near an edge in energy that whether the gap is direct is too close to tell. Taken at face value, the valence band is 0.03 eV lower at a point near k = (0, 0.2, 0) than at Γ.", "On 60 k-points, with the screening and the empty bands cut off at 100 eV, G₀W₀'s gap is an unconverged 3.09 eV. Extrapolating the mesh, from 24 and 60 points, changes that by +0.01 eV. Extrapolating the basis, by runs with harder PAW files and cutoffs of up to 400 eV on a coarser mesh, and by a remainder that is fitted to higher cutoffs in small cells, changes it by +0.23 eV. The numerical error is about ±0.06 eV, mostly from the basis.", "Spin–orbit coupling changes r²SCAN's gap by under 0.02 eV."]}, "run_times": {"this_property": ["G₀W₀@r²SCAN quasiparticle energies with their ground state, 4 runs (9 atoms): from 6 s (3 k-points, 300 bands, 100 eV screening cutoff) to 35 s (3 k-points, 1,146 bands, 260 eV screening cutoff) on 4 vCPUs (AMD EPYC), summing to 81 s.", "G₀W₀@r²SCAN quasiparticle energies with their ground state, 2 runs (9 atoms): 19 s (60 k-points, 300 bands, 100 eV screening cutoff) and 39 s (3 k-points, 2,144 bands, 400 eV screening cutoff) on 16 vCPUs (AMD EPYC).", "r²SCAN single point with band energies (9 atoms, 81 k-points, bands at 23 k-points): 10 s on 4 vCPUs (AMD EPYC).", "r²SCAN+SOC single point with band energies (9 atoms, 81 k-points, with a search for the band edges over many further k-points): 3 s on one H100 GPU.", "Together these used 22 vCPU-minutes and 3 s of an H100."]}}